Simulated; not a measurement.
{"formula": "CuMgF4", "space_group": "I4/mcm", "property": "phonon spectrum", "method": {"name": "harmonic phonons by finite displacements in r²SCAN", "program": "Our DFT code for the forces and phonopy 4.13 for the interpolation, with our own scripts for the force constants and sums", "known_error": "In our tests of r²SCAN, 11 of 136 crystals with a measured structure had an imaginary mode, and in 7 crystals whose lowest mode was at 20i to 73i cm⁻¹, VASP's lay within 9 cm⁻¹ of it."}, "notes": ["The LO–TO splitting is from Born charges and ε∞ found by perturbation theory in our DFT code with PBEsol+U, on the crystal as relaxed in PBEsol+U, with a U of 7 eV on Cu, so the longitudinal modes and the highest frequency are less sure than the rest.", "The optical frequencies at Γ are without the shift of the longitudinal modes.", "The zone's boundary is listed only where a wave doubles the cell.", "A negative frequency is an imaginary one.", "Wavevectors q are in the reciprocal axes of the conventional cell.", "The remaining notes are on the crystal's structure and ground state.", "r²SCAN can choose the wrong magnetic order, or give one to a crystal that really has none."], "caution": "Some of these results are doubtful; see the notes after them.", "structure": {"cell": {"a": 5.015, "c": 9.913}, "sites": [["Cu", "4d", 0, 0.5, 0], ["Mg", "4a", 0, 0, 0.25], ["F", "16l", 0.1908, 0.6908, 0.1343]], "relaxed_in": "r²SCAN", "starting_structure": "a calculated one from the Materials Project"}, "values": {"has_imaginary_modes": true, "most_imaginary_frequency_cm-1": -31, "most_imaginary_at": "q = (1/8, 1/8, 0)", "highest_frequency_cm-1": 583, "optical_frequencies_at_gamma_cm-1": [48, 52, 94, 114, 114, 138, 138, 200, 214, 214, 214, 224, 224, 256, 270, 270, 280, 280, 294, 309, 311, 331, 331, 358, 389, 465, 466, 466, 478, 478, 494, 529, 550], "highest_longitudinal_frequency_at_gamma_cm-1": 566, "frequencies_at_zone_boundary_cm-1": {"q = (0, 0, 1)": [41, 41, 69, 75, 75, 81, 137, 137, 173, 193, 193, 208, 209, 212, 234, 242, 242, 250, 250, 285, 286, 300, 300, 330, 330, 350, 358, 386, 386, 389, 506, 520, 543, 550, 550, 583], "q = (1/2, 1/2, 0)": [75, 101, 111, 132, 148, 167, 167, 184, 188, 190, 211, 219, 241, 250, 250, 256, 262, 263, 265, 265, 281, 282, 286, 297, 342, 344, 351, 363, 369, 469, 471, 477, 499, 537, 547, 555], "q = (1/2, 0, 1/2)": [91, 91, 111, 111, 125, 125, 150, 150, 182, 182, 216, 216, 229, 229, 247, 247, 254, 254, 268, 268, 291, 291, 295, 295, 327, 327, 381, 381, 418, 418, 477, 477, 524, 524, 562, 562]}, "dispersion_cm-1": {"(ζ, 0, 0)": {"ζ = 0": [0, 0, 0, 48, 52, 94, 114, 114, 138, 141, 200, 214, 214, 219, 224, 256, 270, 270, 280, 280, 294, 294, 309, 311, 331, 358, 389, 405, 465, 466, 466, 478, 494, 529, 543, 550], "ζ = 1/12*": [-8, 16, 18, 53, 70, 95, 116, 125, 138, 141, 199, 206, 218, 219, 229, 256, 268, 271, 275, 279, 294, 296, 308, 314, 329, 357, 387, 405, 453, 464, 477, 477, 496, 528, 544, 550], "ζ = 1/2*": [83, 85, 96, 99, 134, 139, 141, 150, 193, 194, 206, 210, 236, 236, 236, 237, 247, 260, 267, 270, 275, 299, 308, 311, 317, 344, 367, 387, 396, 423, 455, 515, 522, 539, 548, 556], "ζ = 1": [41, 41, 69, 75, 75, 81, 137, 137, 173, 193, 193, 208, 209, 212, 234, 242, 242, 250, 250, 285, 286, 300, 300, 330, 330, 350, 358, 386, 386, 389, 506, 520, 543, 550, 550, 583]}, "(ζ, ζ, 0)": {"ζ = 0": [0, 0, 0, 48, 52, 94, 114, 114, 138, 141, 200, 214, 214, 219, 224, 256, 270, 270, 280, 280, 294, 294, 309, 311, 331, 358, 389, 405, 465, 466, 466, 478, 494, 529, 543, 550], "ζ = 1/12*": [-30, 23, 48, 55, 80, 96, 126, 127, 138, 143, 198, 202, 218, 218, 233, 256, 268, 269, 275, 276, 294, 300, 306, 316, 328, 357, 385, 402, 446, 467, 477, 478, 499, 527, 540, 554], "ζ = 1/4*": [54, 55, 89, 116, 134, 137, 161, 163, 179, 181, 182, 192, 217, 220, 233, 244, 259, 262, 267, 284, 288, 293, 305, 326, 327, 351, 360, 384, 405, 469, 477, 478, 513, 526, 535, 559], "ζ = 1/2": [75, 101, 111, 132, 148, 167, 167, 184, 188, 190, 211, 219, 241, 250, 250, 256, 262, 263, 265, 265, 281, 282, 286, 297, 342, 344, 351, 363, 369, 469, 471, 477, 499, 537, 547, 555]}, "(0, 0, ζ)": {"ζ = 0": [0, 0, 0, 48, 52, 94, 114, 114, 138, 138, 214, 214, 214, 214, 224, 224, 256, 270, 270, 280, 280, 294, 311, 331, 331, 358, 389, 396, 466, 466, 478, 478, 494, 529, 550, 566], "ζ = 1/2*": [47, 47, 58, 84, 84, 89, 124, 126, 139, 139, 207, 207, 211, 218, 219, 219, 250, 275, 275, 287, 293, 293, 304, 325, 325, 358, 377, 389, 411, 411, 499, 523, 528, 528, 547, 576], "ζ = 1": [41, 41, 69, 75, 75, 81, 137, 137, 173, 193, 193, 208, 209, 212, 234, 242, 242, 250, 250, 285, 286, 300, 300, 330, 330, 350, 358, 386, 386, 389, 506, 520, 543, 550, 550, 583]}}, "density_of_states": {"bin_width_cm-1": 40, "percent_of_modes": [0, 3, 8, 9, 8, 12, 13, 13, 6, 6, 3, 3, 4, 8, 1], "percent_imaginary": 0.1}, "mean_frequency_cm-1": null, "zero_point_energy_meV_per_atom": null, "vibrational_entropy_J_per_K_mol_atoms": null, "isochoric_heat_capacity_J_per_K_mol_atoms": null}, "ground_state": {"method": "r²SCAN", "program": "our DFT code", "energy_above_hull_meV_per_atom": 77, "magnetic_order": "antiferromagnetic"}, "notes_on_the_results": {"notes": ["The force constants are from frozen waves at 4 distinct wavevectors, on a superlattice that is at least 10 Å across. One more wave was calculated, where the interpolation was imaginary.", "There are imaginary modes at 1 of the 5 wavevectors that were calculated. The lowest calculated mode is 31i cm⁻¹ at q = (1/8, 1/8, 0). It has 58% of its kinetic energy on F and 32% on Cu, and moves the atoms mostly perpendicular to c. So the crystal would distort at 0 K, unless zero-point motion prevents it. Heat can make such a structure stable, which harmonic phonons can't show.", "The sums over the modes don't count as values, since they need every mode to be real. With every imaginary mode taken as a real one of the same size, the sums over the zone give a mean frequency of 285 cm⁻¹, a zero-point energy of 53.0 meV per atom, and at 298 K an entropy of 22.6 and a heat capacity of 20.9 J/(K·mol of atoms).", "The forces are those of its calculated antiferromagnetic order at 0 K.", "The dispersion's lines are in the reciprocal axes of the conventional cell, and run from Γ up to the wave that doubles the primitive cell. A point with * is interpolated, which is least sure for the lowest branches, and can make a real mode imaginary. At ζ = 0 the longitudinal modes have their shift for that direction. Here the interpolation may well make the lowest modes too soft.", "The remaining notes are on the crystal's structure and ground state.", "Without a U, the gap in r²SCAN of a compound with moments on an open d shell can be several times too narrow."]}, "run_times": {"this_property": ["Our DFT code, r²SCAN single point (24 atoms, 108 k-points, spin-polarised): 41 s on 4 vCPUs (Intel Xeon).", "Our DFT code, r²SCAN single point, 34 runs (spin-polarised): from 8 s (24 atoms, 144 k-points) to 4.3 min (192 atoms, 18 k-points) on 16 vCPUs, summing to 43 min.", "Our DFT code, PBEsol+U single point, 5 runs (24 atoms, spin-polarised): from 10 s (18 k-points, light settings) to 37 s (144 k-points) on 4 vCPUs (Intel Xeon), summing to 96 s.", "Our DFT code, PBEsol+U search for the lowest filling of the orbitals, 2 runs (24 atoms, 8 k-points, spin-polarised, light settings): 8 to 21 s each on 4 vCPUs (Intel Xeon).", "Our DFT code, PBEsol+U relaxation (24 atoms, 75 k-points, spin-polarised, 5 steps): 7 s on 16 vCPUs (Intel Xeon).", "Our DFT code, PBEsol+U single point with band energies (24 atoms, 144 k-points, bands at 44 k-points, spin-polarised): 20 s on 16 vCPUs (Intel Xeon).", "Our DFT code, PBEsol+U single point with band energies (24 atoms, 144 k-points, bands at 11 k-points, spin-polarised): 35 s on 4 vCPUs (Intel Xeon).", "Our DFT code, PBEsol+U DFPT permittivity and Born charges with their ground state (24 atoms, 75 k-points, further k-points of its own for the field's response, spin-polarised): 27 s on 16 vCPUs (AMD EPYC).", "phonopy, phonon spectrum and thermal properties from given force constants (12 atoms): 4 s on 4 vCPUs (AMD EPYC).", "phonopy, phonon density of states from given force constants (12 atoms): 2 s on 4 vCPUs (AMD EPYC).", "phonopy, phonon dispersion from given force constants (12 atoms): 1 s on 4 vCPUs (AMD EPYC).", "Together these used 12 vCPU-hours."]}}